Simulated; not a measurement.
{"reaction": "[Ca(NH2)2]2 → 2 Ca(NH2)2", "what": "Splitting the dimer of diamidocalcium, in the gas", "ligands": {"NH2": "amido"}, "about": "Each species is calculated as one uncharged molecule in vacuum, in its lowest form found, whatever its form in a real solid, liquid or vapour. Molecules are chosen to fill series, and some have never been made.", "series": ["Splitting the dimer of M(NH2)2, in the gas", "Splitting the dimer of CaZ2, in the gas"], "method": {"program": "The DFT code, in Gaussian basis sets, with all electrons and scalar relativity (X2C).", "structures": "Shapes, conformers and spins were searched with the learned potential OrbMol-v2. The lowest few of each spin were then relaxed in PBE0-D3(BJ), which also gave the harmonic vibrations. That used x2c-TZVPPall on C and H, and the energies' basis on other atoms.", "energies": "Single points on those structures, each with a search for lower electronic states, in x2c-TZVPPall (quadruple zeta from K on) with added diffuse functions, and with no counterpoise correction. Open shells are unrestricted, and so is a singlet where that lowers it. Each species has the spin that is lowest in ωB97M-V, which is the main method. ωB97M(2) is a double hybrid.", "CCSD(T)": "On restricted Hartree–Fock orbitals, in x2c-TZVPPall, plus MP2's change on going to x2c-QZVPPall with added diffuse functions. Hf to Hg instead have cc-pwCVTZ-PP and cc-pwCVQZ-PP, with core potentials. The valence is correlated, with any shells just under it, and the rest is frozen. It isn't extrapolated to a complete basis.", "thermal_terms": "An ideal gas at 1 bar, of rigid rotors with PBE0-D3(BJ)'s unscaled harmonic vibrations. The entropy of modes under about 100 cm⁻¹ is damped by Grimme's formula. Only one conformer counts, so entropies and free energies of floppy molecules are rough. All the methods share these terms, and the spin–orbit shift.", "charges_and_bond_orders": "Intrinsic charges and spin populations come from the DFT code's own form of intrinsic atomic orbitals, and bond orders are Wiberg–Mayer indices in similar orbitals.", "spin_orbit_coupling": "Only degenerate radicals' first-order lowering is counted, from their PBE0 orbitals, or for a free atom from the DFT code's built-in PBE atom."}, "check_against_measurements": "This reaction counts as unchecked, as the check had too few cases like it. On 20 measured enthalpies of splitting dimers (halides of Li, Na, K, Al, Ga, In, Sn and Fe, and Al2Me6), ωB97M-V is off by a mean of 5 kJ/mol (3.1%), and passes the marks that were set beforehand.", "check_of_the_search": "Of 139 random reactions that were searched again, with 2.5 times the effort and other random starts, 0 of 263 species and 2 of 32 saddles came out over 4 kJ/mol lower. The largest fall in a barrier was 41 kJ/mol (13%). The reaction enthalpies moved by a mean of 0.1 kJ/mol (0.04%). That leaves out 1 whose repeat hadn't ended.", "products_less_reactants": {"enthalpy_at_298_K_kJ_per_mol": {"ωB97M-V": 295.1, "PBE0-D3(BJ)": 293.0, "r²SCAN-D4": 292.6, "ωB97M(2)": 304.4, "CCSD(T)": 316.1}, "agreement": "The 5 values agree on its sign. They span 23 kJ/mol, or 8% of ωB97M-V's.", "its_parts_kJ_per_mol": {"ωB97M-V electronic energy": 303.5, "spin–orbit shift": 0.0, "PBE0-D3(BJ) zero-point energy": -12.9, "heating to 298 K": 4.5}, "PBE0-D3(BJ)_entropy_at_298_K_J_per_mol_K": 188, "ωB97M-V_Gibbs_energy_at_1_bar_kJ_per_mol": {"298 K": 239, "500 K": 202, "700 K": 165}, "D3(BJ)_dispersion's_part_of_PBE0's_value_kJ_per_mol": 14.7}, "ceilings_on_the_rate": {"method": "A rough ceiling, as no path was searched: the equilibrium constant, times the rate at which the two products would rejoin if every collision of hard spheres 5 Å across did so, and at most kT/h. A barrier to rejoining, a change of spin or the need to line up makes the real rate lower, perhaps by powers of ten. It's the forward rate alone, in the high-pressure limit, so a small molecule at a reactor's pressure can be far slower, and a surface far faster. The rates aren't checked against measurements, and an error of 10 kJ/mol changes one 8-fold at 300 °C. The methods share their entropies, whose error can be tenfold too, and isn't in the spread.", "200 °C": {"log10_of_the_rate_per_s": {"ωB97M-V": -13.3, "PBE0-D3(BJ)": -13.1, "r²SCAN-D4": -13.0, "ωB97M(2)": -14.3, "CCSD(T)": -15.6}, "spread_across_methods_in_powers_of_ten": 2.6, "in_ωB97M-V": {"set_by": "the products' parting", "ΔH_kJ_per_mol": 294, "log10_of_the_prefactor_of_exp(−ΔH/RT)_per_s": 19.1}}, "300 °C": {"log10_of_the_rate_per_s": {"ωB97M-V": -7.7, "PBE0-D3(BJ)": -7.5, "r²SCAN-D4": -7.5, "ωB97M(2)": -8.5, "CCSD(T)": -9.6}, "spread_across_methods_in_powers_of_ten": 2.1, "in_ωB97M-V": {"set_by": "the products' parting", "ΔH_kJ_per_mol": 292, "log10_of_the_prefactor_of_exp(−ΔH/RT)_per_s": 19.0}}, "400 °C": {"log10_of_the_rate_per_s": {"ωB97M-V": -3.8, "PBE0-D3(BJ)": -3.6, "r²SCAN-D4": -3.6, "ωB97M(2)": -4.5, "CCSD(T)": -5.4}, "spread_across_methods_in_powers_of_ten": 1.8, "in_ωB97M-V": {"set_by": "the products' parting", "ΔH_kJ_per_mol": 291, "log10_of_the_prefactor_of_exp(−ΔH/RT)_per_s": 18.8}}}, "species": [{"species": "[Ca(NH2)2]2", "name": "diamidocalcium dimer", "formula": "H8Ca2N4", "spin": "singlet", "starts_relaxed": {"by the learned potential": 72, "by DFT, until clearly higher": 1}, "in_PBE0-D3(BJ)": {"bonds_to_the_centre": [{"ligand": "NH2", "count": 1, "binds": "bridging", "distances_Å": {"Ca–N": [2.256, 2.506]}, "sum_of_those_bonds'_orders": 0.51, "ligand's_intrinsic_charge_e": -0.85}, {"ligand": "NH2", "count": 1, "binds": "bridging", "distances_Å": {"Ca–N": [2.26, 2.495]}, "sum_of_those_bonds'_orders": 0.51, "ligand's_intrinsic_charge_e": -0.85}, {"ligand": "NH2", "count": 1, "distances_Å": {"Ca–N": 2.193}, "bond_order": 0.4, "relaxed_force_constant_N_per_m": 161, "ligand's_intrinsic_charge_e": -0.92}, {"ligand": "NH2", "count": 1, "binds": "bridging", "distances_Å": {"Ca–N": [2.264, 2.484]}, "sum_of_those_bonds'_orders": 0.51, "ligand's_intrinsic_charge_e": -0.85}], "angles_degrees": {"N–Ca–N": [78, 79, 132, 133, 135]}, "distance_between_the_centres_Å": 3.047, "bond_order_between_the_centres": 0.0, "centre's_charge_e": {"intrinsic": 1.75, "Bader": 1.58}, "dipole_moment_D": 8.36, "highest_filled_level_eV": -4.55, "orbital_gap_eV": 3.2, "zero_point_energy_kJ_per_mol": 255.4, "entropy_at_298_K_J_per_mol_K": 449, "strongest_harmonic_infrared_bands_[cm⁻¹,km/mol]": [[299, 92], [450, 432], [503, 114], [561, 451], [1549, 96]], "atoms_Å": "Ca 0.000 0.000 0.000; N -1.174 -1.131 -1.903; H -1.186 -2.144 -1.821; H -2.156 -0.880 -1.964; N 1.908 -0.724 -1.436; H 2.154 -1.703 -1.328; H 2.770 -0.230 -1.224; Ca 0.449 -0.025 -3.014; N -0.300 0.074 2.171; H -0.691 0.838 2.714; H -0.089 -0.635 2.865; N 0.007 1.785 -1.728; H -0.871 2.291 -1.798; H 0.696 2.510 -1.554"}}, {"species": "Ca(NH2)2", "name": "diamidocalcium", "formula": "H4CaN2", "spin": "singlet", "starts_relaxed": {"by the learned potential": 32, "by DFT, until clearly higher": 3}, "in_PBE0-D3(BJ)": {"bonds_to_the_centre": [{"ligand": "NH2", "count": 2, "distances_Å": {"Ca–N": 2.156}, "bond_order": 0.44, "relaxed_force_constant_N_per_m": 178, "ligand's_intrinsic_charge_e": -0.92}], "angles_degrees": {"N–Ca–N": [136]}, "centre's_charge_e": {"intrinsic": 1.84, "Bader": 1.59}, "dipole_moment_D": 3.89, "highest_filled_level_eV": -5.48, "orbital_gap_eV": 4.13, "zero_point_energy_kJ_per_mol": 121.2, "entropy_at_298_K_J_per_mol_K": 319, "strongest_harmonic_infrared_bands_[cm⁻¹,km/mol]": [[350, 69], [456, 257], [508, 43], [550, 300], [1552, 45]], "atoms_Å": "Ca 0.000 0.000 0.000; N -0.175 0.141 -2.144; H 0.549 0.184 -2.852; H -1.040 0.179 -2.673; N -1.355 -0.104 1.674; H -2.368 -0.097 1.625; H -1.155 -0.169 2.666"}}], "notes_on_the_results": {"remarks": ["The dimer is bridged by 3 NH2."]}, "run_times": ["search over shapes, conformers and spins, with the learned potential OrbMol-v2, 2 runs (7 to 14 atoms): 22 to 85 s each on 4 vCPUs (Intel Xeon).", "PBE0-D3(BJ) relaxations and vibrations, in the DFT code (14 atoms): 167 s on 8 vCPUs (AMD EPYC).", "single points in four functionals, with PBE0's charges and bond orders, in the DFT code (14 atoms): 124 s on 8 vCPUs (AMD EPYC).", "PBE0-D3(BJ) relaxations and vibrations, in the DFT code (7 atoms): 78 s on 4 vCPUs (AMD EPYC).", "single points in four functionals, with PBE0's charges and bond orders, in the DFT code (7 atoms): 55 s on 4 vCPUs (AMD EPYC).", "CCSD(T) in a triple-zeta basis, and MP2 in a quadruple-zeta one, in the DFT code (14 atoms): 100 s on 16 vCPUs (AMD EPYC).", "CCSD(T) in a triple-zeta basis, and MP2 in a quadruple-zeta one, in the DFT code (7 atoms): 11 s on 8 vCPUs (AMD EPYC)."]}